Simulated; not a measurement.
{"formula": "C12H22CaO14", "space_group": "C2", "property": "electric field gradients and quadrupole couplings", "method": {"name": "r²SCAN+rVV10", "program": "dft", "known_error": "In our tests on 74 crystals, 83 quadrupole couplings of various elements lay typically 10% from the measured ones, and within 25% four times in five, though small ones can be far off."}, "notes": ["The gradients are for atoms at rest. Vzz is the tensor's principal value of largest size. A coupling is the size of eQVzz/h, for the isotope's tabulated quadrupole moment Q (Stone, IAEA, INDC(NDS)-0833, 2021). A site's number counts its element's sites in the structure's order.", "Our tests had no ²H. Where water or a CH₃, NH₃ or NH₄ group turns, a measured coupling is an average, and can be far smaller.", "The remaining notes are on the crystal's structure and ground state.", "The gap in r²SCAN+rVV10 is typically 20 to 30% too narrow, by our tests."], "caution": "Some of these results are doubtful; see the notes after them.", "structure": {"cell": {"a": 15.56, "b": 5.747, "c": 8.988, "beta": 100.54}, "sites": [["Ca", "2a", 0, 0.0054, 0], ["H", "4c", 0.0144, 0.8849, 0.3705], ["H", "4c", 0.0817, 0.5431, 0.0877], ["H", "4c", 0.12, 0.743, 0.8236], ["H", "4c", 0.1151, 0.5696, 0.3626], ["H", "4c", 0.1289, 0.1958, 0.2562], ["H", "4c", 0.1209, 0.9739, 0.4608], ["H", "4c", 0.1163, 0.0625, 0.6648], ["H", "4c", 0.1882, 0.4134, 0.6168], ["H", "4c", 0.2116, 0.9058, 0.1873], ["H", "4c", 0.2242, 0.5286, 0.0865], ["H", "4c", 0.2491, 0.3587, 0.389], ["C", "4c", 0.0801, 0.9279, 0.3529], ["C", "4c", 0.118, 0.7177, 0.2863], ["C", "4c", 0.1201, 0.3129, 0.8392], ["C", "4c", 0.1472, 0.0753, 0.7844], ["C", "4c", 0.2122, 0.7623, 0.2681], ["C", "4c", 0.2467, 0.051, 0.7941], ["O", "4c", 0.064, 0.6771, 0.1435], ["O", "4c", 0.0716, 0.1215, 0.252], ["O", "4c", 0.0956, 0.3185, 0.9651], ["O", "4c", 0.1156, 0.9, 0.8698], ["O", "4c", 0.1248, 0.4842, 0.7541], ["O", "4c", 0.2354, 0.3399, 0.2788], ["O", "4c", 0.2382, 0.3301, 0.5885]], "relaxed_in": "r²SCAN+rVV10", "starting_structure": "a measured one from the Crystallography Open Database"}, "values": {"sites": {"Ca": {"Vzz_1e21_V_per_m2": 0.63, "asymmetry": 0.92, "isotope": "43Ca", "quadrupole_coupling_size_MHz": 0.618, "highest_NQR_line_MHz": 0.12}, "H1": {"Vzz_1e21_V_per_m2": 2.73, "asymmetry": 0.08, "isotope": "2H", "quadrupole_coupling_size_MHz": 0.189, "highest_NQR_line_MHz": 0.146}, "H2": {"Vzz_1e21_V_per_m2": 3.2, "asymmetry": 0.15, "isotope": "2H", "quadrupole_coupling_size_MHz": 0.221, "highest_NQR_line_MHz": 0.174}, "H3": {"Vzz_1e21_V_per_m2": 2.61, "asymmetry": 0.19, "isotope": "2H", "quadrupole_coupling_size_MHz": 0.18, "highest_NQR_line_MHz": 0.144}, "H4": {"Vzz_1e21_V_per_m2": 2.6, "asymmetry": 0.04, "isotope": "2H", "quadrupole_coupling_size_MHz": 0.18, "highest_NQR_line_MHz": 0.137}, "H5": {"Vzz_1e21_V_per_m2": 3.3, "asymmetry": 0.16, "isotope": "2H", "quadrupole_coupling_size_MHz": 0.228, "highest_NQR_line_MHz": 0.18}, "H6": {"Vzz_1e21_V_per_m2": 2.75, "asymmetry": 0.07, "isotope": "2H", "quadrupole_coupling_size_MHz": 0.19, "highest_NQR_line_MHz": 0.146}, "H7": {"Vzz_1e21_V_per_m2": 2.65, "asymmetry": 0.05, "isotope": "2H", "quadrupole_coupling_size_MHz": 0.183, "highest_NQR_line_MHz": 0.14}, "H8": {"Vzz_1e21_V_per_m2": 3.21, "asymmetry": 0.16, "isotope": "2H", "quadrupole_coupling_size_MHz": 0.222, "highest_NQR_line_MHz": 0.175}, "H9": {"Vzz_1e21_V_per_m2": 2.54, "asymmetry": 0.02, "isotope": "2H", "quadrupole_coupling_size_MHz": 0.176, "highest_NQR_line_MHz": 0.133}, "H10": {"Vzz_1e21_V_per_m2": 2.63, "asymmetry": 0.05, "isotope": "2H", "quadrupole_coupling_size_MHz": 0.182, "highest_NQR_line_MHz": 0.139}, "H11": {"Vzz_1e21_V_per_m2": 3.46, "asymmetry": 0.12, "isotope": "2H", "quadrupole_coupling_size_MHz": 0.239, "highest_NQR_line_MHz": 0.187}, "C1": {"Vzz_1e21_V_per_m2": 3.98, "asymmetry": 0.21}, "C2": {"Vzz_1e21_V_per_m2": 3.63, "asymmetry": 0.18}, "C3": {"Vzz_1e21_V_per_m2": 3.85, "asymmetry": 0.31}, "C4": {"Vzz_1e21_V_per_m2": 3.17, "asymmetry": 0.12}, "C5": {"Vzz_1e21_V_per_m2": 3.68, "asymmetry": 0.24}, "C6": {"Vzz_1e21_V_per_m2": 3.71, "asymmetry": 0.34}, "O1": {"Vzz_1e21_V_per_m2": -16.3, "asymmetry": 0.99, "isotope": "17O", "quadrupole_coupling_size_MHz": 10.1, "highest_NQR_line_MHz": 2.67}, "O2": {"Vzz_1e21_V_per_m2": -15.9, "asymmetry": 0.96, "Vzz_axis": "at 89° to the line to its nearest atom, an H", "isotope": "17O", "quadrupole_coupling_size_MHz": 9.85, "highest_NQR_line_MHz": 2.62}, "O3": {"Vzz_1e21_V_per_m2": -12.8, "asymmetry": 0.6, "Vzz_axis": "at 89° to its shortest bond (to C)", "isotope": "17O", "quadrupole_coupling_size_MHz": 7.9, "highest_NQR_line_MHz": 2.23}, "O4": {"Vzz_1e21_V_per_m2": 15.8, "asymmetry": 0.94, "Vzz_axis": "at 51° to the line to its nearest atom, an H", "isotope": "17O", "quadrupole_coupling_size_MHz": 9.78, "highest_NQR_line_MHz": 2.61}, "O5": {"Vzz_1e21_V_per_m2": -11.3, "asymmetry": 0.69, "Vzz_axis": "at 89° to its shortest bond (to C)", "isotope": "17O", "quadrupole_coupling_size_MHz": 7.01, "highest_NQR_line_MHz": 1.95}, "O6": {"Vzz_1e21_V_per_m2": -16.0, "asymmetry": 0.94, "Vzz_axis": "at 87° to the line to its nearest atom, an H", "isotope": "17O", "quadrupole_coupling_size_MHz": 9.92, "highest_NQR_line_MHz": 2.65}, "O7": {"Vzz_1e21_V_per_m2": -16.6, "asymmetry": 0.85, "Vzz_axis": "at 90° to the line to its nearest atom, an H", "isotope": "17O", "quadrupole_coupling_size_MHz": 10.3, "highest_NQR_line_MHz": 2.79}}}, "ground_state": {"method": "r²SCAN+rVV10", "program": "dft", "energy_above_hull_meV_per_atom": 182, "magnetic_order": "none"}, "notes_on_the_results": {"notes": ["By Löwdin's projections, O1's p orbital along the axis of Vzz holds 1.91 electrons, and the two across it 1.50 each on average; O6's p orbital along the axis of Vzz holds 1.90 electrons, and the two across it 1.50 each on average; O7's p orbital along the axis of Vzz holds 1.93 electrons, and the two across it 1.50 each on average. These counts move charge from anions to cations, so they compare only between sites with like neighbours, and to about 0.03 electron. In our tests such counts followed large changes of a gradient, but not always those of about 10%.", "Where the asymmetry is near 1, Vzz's sign and axis say little.", "The remaining notes are on the crystal's structure and ground state.", "Its volume ends 6% smaller than in the measured structure from which it began. The calculation leaves out thermal and zero-point expansion."]}, "run_times": {"this_property": ["r²SCAN+rVV10 single point with electric field gradients (49 atoms, 120 k-points): 29 s on 16 vCPUs (AMD EPYC).", "r²SCAN+rVV10 single point (49 atoms, 120 k-points): 28 s on 16 vCPUs (AMD EPYC).", "Together these used 15 vCPU-minutes."]}}